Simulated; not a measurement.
{"material": "amorphous InPrO₃ on GaN", "family": "amorphous insulators on GaN and silicon carbide", "design": {"channel": "GaN", "host": "In", "guest": "Pr", "share": 0.5, "nitrogen": 0}, "what": "one periodic stack of amorphous InPrO₃ and GaN(0001), with two interfaces", "formula": "Ga120In22Pr22H18N120O75", "method": "Quenched from the melt with the learned potential PET-MAD, and partly relaxed in r²SCAN (our DFT code) with the channel's inner planes held. The barriers use this stack's line-up, HSE06 edges for the channel, and dielectric-dependent PBE0 edges for the vibrating glass. The channel is two mirrored halves, whose backs are capped with hydrogen and face each other across a gap.", "check_against_measurements": {"summary": "Barriers for holes were compared with 18 photoemission values from three groups, mostly of simple oxides on GaN. A change of insulator within one group's values was 0.63 eV off, against 1.03 eV for predicting no change, but among the metal oxides alone it was hardly better than predicting no change. Barriers for electrons failed the same check (1.6 eV off, no better than no change), and oxynitrides, the interface's own dipole and the other properties are unchecked.", "properties": {"barrier for holes": {"bar": "missed, with an error in a change of 0.63 eV, where 0.5 was allowed and predicting no change gives 1.03", "least_change_taken_as_resolved": "0.65 eV"}}, "failed": {"barrier for electrons": "an error in a change of 1.63 eV, against a bar of 0.50 and 1.60 for predicting no change"}}, "known_limit": "Against 12 measured cases on GaN and SiC, ten of this method's conduction edges were within about 0.8 eV, as often high as low. MgO's was about 3 eV too low, and that of an oxide of Al and Ti 1.5 eV too high. So a change in the barrier for electrons between insulators was no better than predicting none. Where our DFT code holds a lanthanide's 4f shell in the core, it uses pslibrary's PAW files with an added f projector. That projector was set by agreement with VASP, so a repeat in VASP isn't wholly independent.", "caveats": ["The learned potential treated Pr as La. DFT has Pr with its 4f shell in the core, so the edges leave out any 4f levels.", "By our own rule, a cell is partly crystallised if its cations' strongest Bragg peak is over half a perfect crystal's. Glassy ones have 0.15 to 0.4 of it, and some lie between.", "The hybrid's gaps of these glasses can miss those of real films by about 2 eV either way. Silica's is 9.9 eV against a measured 8.9 (Afanas'ev and Stesmans, 2000), and MgO's barriers on GaN are 2.3 eV for holes and 0.1 for electrons, against a measured 1.2 and 2.8 (Supardan and colleagues, 2019)."], "quench_ps": 14.4, "partly_crystallised": false, "strongest_bragg_peak_of_the_cations": 0.338, "barriers_ev": {"electrons": -0.34, "holes": 1.016}, "r2scan_gap_at_one_k_point_ev": 2.301, "largest_force_left_ev_angstrom": 0.064, "structure_from_learned_potential": {"lattice_angstrom": [[9.567, 5.524, 0.0], [-9.567, 5.524, 0.0], [0.0, 0.0, 47.107]], "sites_fractional": [["Ga", 0.9966, 0.5008, 0.5955], ["Ga", 0.1571, 0.8305, 0.6018], ["Ga", 0.0006, 0.0061, 0.5961], ["Ga", 0.1625, 0.3341, 0.5861], ["Ga", 0.3295, 0.6709, 0.5968], ["Ga", 0.3307, 0.1609, 0.5937], ["Ga", 0.4876, 0.493, 0.5967], ["Ga", 0.6608, 0.8296, 0.5958], ["Ga", 0.4961, 0.997, 0.5948], ["Ga", 0.6587, 0.3295, 0.5943], ["Ga", 0.8229, 0.6621, 0.5962], ["Ga", 0.8286, 0.1588, 0.5957], ["N", 0.1608, 0.6681, 0.5832], ["N", 0.3237, 0.9897, 0.5823], ["N", 0.1668, 0.1687, 0.5805], ["N", 0.3285, 0.5034, 0.5814], ["N", 0.4967, 0.8313, 0.5815], ["N", 0.4945, 0.3309, 0.5812], ["N", 0.6559, 0.6591, 0.5824], ["N", 0.8304, 0.9955, 0.5815], ["N", 0.6645, 0.1656, 0.5816], ["N", 0.8282, 0.4977, 0.5823], ["N", 0.9934, 0.8324, 0.5841], ["N", 0.9942, 0.3327, 0.5814], ["Ga", 0.1664, 0.6683, 0.5416], ["Ga", 0.3313, 0.9967, 0.541], ["Ga", 0.1665, 0.1645, 0.539], ["Ga", 0.3358, 0.5034, 0.5396], ["Ga", 0.5001, 0.8333, 0.5406], ["Ga", 0.4996, 0.3335, 0.5402], ["Ga", 0.6657, 0.666, 0.541], ["Ga", 0.8329, 0.999, 0.5406], ["Ga", 0.6661, 0.1663, 0.5404], ["Ga", 0.8326, 0.5001, 0.5407], ["Ga", 0.0001, 0.833, 0.5419], ["Ga", 0.9966, 0.3333, 0.5394], ["N", 0.0, 0.5, 0.5269], ["N", 0.1667, 0.8333, 0.5269], ["N", 0.0, 0.0, 0.5269], ["N", 0.1667, 0.3333, 0.5269], ["N", 0.3333, 0.6667, 0.5269], ["N", 0.3333, 0.1667, 0.5269], ["N", 0.5, 0.5, 0.5269], ["N", 0.6667, 0.8333, 0.5269], ["N", 0.5, 0.0, 0.5269], ["N", 0.6667, 0.3333, 0.5269], ["N", 0.8333, 0.6667, 0.5269], ["N", 0.8333, 0.1667, 0.5269], ["Ga", 0.0, 0.5, 0.4853], ["Ga", 0.1667, 0.8333, 0.4853], ["Ga", 0.0, 0.0, 0.4853], ["Ga", 0.1667, 0.3333, 0.4853], ["Ga", 0.3333, 0.6667, 0.4853], ["Ga", 0.3333, 0.1667, 0.4853], ["Ga", 0.5, 0.5, 0.4853], ["Ga", 0.6667, 0.8333, 0.4853], ["Ga", 0.5, 0.0, 0.4853], ["Ga", 0.6667, 0.3333, 0.4853], ["Ga", 0.8333, 0.6667, 0.4853], ["Ga", 0.8333, 0.1667, 0.4853], ["N", 0.1667, 0.6667, 0.4718], ["N", 0.3333, 1.0, 0.4718], ["N", 0.1667, 0.1667, 0.4718], ["N", 0.3333, 0.5, 0.4718], ["N", 0.5, 0.8333, 0.4718], ["N", 0.5, 0.3333, 0.4718], ["N", 0.6667, 0.6667, 0.4718], ["N", 0.8333, 1.0, 0.4718], ["N", 0.6667, 0.1667, 0.4718], ["N", 0.8333, 0.5, 0.4718], ["N", 0.0, 0.8333, 0.4718], ["N", 1.0, 0.3333, 0.4718], ["Ga", 0.1667, 0.6667, 0.4302], ["Ga", 0.3333, 1.0, 0.4302], ["Ga", 0.1667, 0.1667, 0.4302], ["Ga", 0.3333, 0.5, 0.4302], ["Ga", 0.5, 0.8333, 0.4302], ["Ga", 0.5, 0.3333, 0.4302], ["Ga", 0.6667, 0.6667, 0.4302], ["Ga", 0.8333, 1.0, 0.4302], ["Ga", 0.6667, 0.1667, 0.4302], ["Ga", 0.8333, 0.5, 0.4302], ["Ga", 0.0, 0.8333, 0.4302], ["Ga", 1.0, 0.3333, 0.4302], ["N", 0.0, 0.5, 0.4166], ["N", 0.1667, 0.8333, 0.4166], ["N", 0.0, 0.0, 0.4166], ["N", 0.1667, 0.3333, 0.4166], ["N", 0.3333, 0.6667, 0.4166], ["N", 0.3333, 0.1667, 0.4166], ["N", 0.5, 0.5, 0.4166], ["N", 0.6667, 0.8333, 0.4166], ["N", 0.5, 0.0, 0.4166], ["N", 0.6667, 0.3333, 0.4166], ["N", 0.8333, 0.6667, 0.4166], ["N", 0.8333, 0.1667, 0.4166], ["Ga", 0.0, 0.5, 0.3751], ["Ga", 0.1667, 0.8333, 0.3751], ["Ga", 0.0, 0.0, 0.3751], ["Ga", 0.1667, 0.3333, 0.3751], ["Ga", 0.3333, 0.6667, 0.3751], ["Ga", 0.3333, 0.1667, 0.3751], ["Ga", 0.5, 0.5, 0.3751], ["Ga", 0.6667, 0.8333, 0.3751], ["Ga", 0.5, 0.0, 0.3751], ["Ga", 0.6667, 0.3333, 0.3751], ["Ga", 0.8333, 0.6667, 0.3751], ["Ga", 0.8333, 0.1667, 0.3751], ["N", 0.1667, 0.6667, 0.3615], ["N", 0.3333, 1.0, 0.3615], ["N", 0.1667, 0.1667, 0.3615], ["N", 0.3333, 0.5, 0.3615], ["N", 0.5, 0.8333, 0.3615], ["N", 0.5, 0.3333, 0.3615], ["N", 0.6667, 0.6667, 0.3615], ["N", 0.8333, 1.0, 0.3615], ["N", 0.6667, 0.1667, 0.3615], ["N", 0.8333, 0.5, 0.3615], ["N", 0.0, 0.8333, 0.3615], ["N", 1.0, 0.3333, 0.3615], ["H", 0.3333, 1.0, 0.3398], ["H", 0.1667, 0.1667, 0.3398], ["H", 0.3333, 0.5, 0.3398], ["H", 0.5, 0.8333, 0.3398], ["H", 0.6667, 0.6667, 0.3398], ["H", 0.6667, 0.1667, 0.3398], ["H", 0.8333, 0.5, 0.3398], ["H", 0.0, 0.8333, 0.3398], ["H", 1.0, 0.3333, 0.3398], ["Ga", 0.0038, 0.4973, 0.0098], ["Ga", 0.1691, 0.8274, 0.9988], ["Ga", 0.0023, 0.9986, 0.9995], ["Ga", 0.1743, 0.3308, 0.9994], ["Ga", 0.3368, 0.66, 0.9994], ["Ga", 0.3396, 0.1663, 0.9991], ["Ga", 0.5121, 0.5025, 0.9976], ["Ga", 0.6723, 0.832, 0.0021], ["Ga", 0.4999, 0.9947, 0.9989], ["Ga", 0.6761, 0.3351, 0.0], ["Ga", 0.8405, 0.667, 0.0002], ["Ga", 0.8324, 0.1623, 0.9995], ["N", 0.1722, 0.6646, 0.0145], ["N", 0.3348, 0.9958, 0.0128], ["N", 0.1712, 0.1642, 0.0133], ["N", 0.3407, 0.4963, 0.013], ["N", 0.5009, 0.8292, 0.0133], ["N", 0.5069, 0.3342, 0.0126], ["N", 0.6734, 0.6651, 0.0141], ["N", 0.8386, 0.0014, 0.0145], ["N", 0.6667, 0.1623, 0.0132], ["N", 0.8387, 0.5012, 0.0156], ["N", 0.0064, 0.834, 0.0133], ["N", 0.0032, 0.3284, 0.0132], ["Ga", 0.17, 0.6696, 0.0562], ["Ga", 0.3338, 0.9999, 0.0544], ["Ga", 0.1675, 0.1658, 0.0547], ["Ga", 0.335, 0.4995, 0.0545], ["Ga", 0.5001, 0.8333, 0.0549], ["Ga", 0.5004, 0.3338, 0.0543], ["Ga", 0.6669, 0.6656, 0.0551], ["Ga", 0.8345, 0.0002, 0.0554], ["Ga", 0.6662, 0.1657, 0.0547], ["Ga", 0.8315, 0.5003, 0.0567], ["Ga", 0.0011, 0.8338, 0.0547], ["Ga", 0.0003, 0.3297, 0.0559], ["N", 0.0, 0.5, 0.0687], ["N", 0.1667, 0.8333, 0.0687], ["N", 0.0, 0.0, 0.0687], ["N", 0.1667, 0.3333, 0.0687], ["N", 0.3333, 0.6667, 0.0687], ["N", 0.3333, 0.1667, 0.0687], ["N", 0.5, 0.5, 0.0687], ["N", 0.6667, 0.8333, 0.0687], ["N", 0.5, 0.0, 0.0687], ["N", 0.6667, 0.3333, 0.0687], ["N", 0.8333, 0.6667, 0.0687], ["N", 0.8333, 0.1667, 0.0687], ["Ga", 0.0, 0.5, 0.1103], ["Ga", 0.1667, 0.8333, 0.1103], ["Ga", 0.0, 0.0, 0.1103], ["Ga", 0.1667, 0.3333, 0.1103], ["Ga", 0.3333, 0.6667, 0.1103], ["Ga", 0.3333, 0.1667, 0.1103], ["Ga", 0.5, 0.5, 0.1103], ["Ga", 0.6667, 0.8333, 0.1103], ["Ga", 0.5, 0.0, 0.1103], ["Ga", 0.6667, 0.3333, 0.1103], ["Ga", 0.8333, 0.6667, 0.1103], ["Ga", 0.8333, 0.1667, 0.1103], ["N", 0.1667, 0.6667, 0.1239], ["N", 0.3333, 1.0, 0.1239], ["N", 0.1667, 0.1667, 0.1239], ["N", 0.3333, 0.5, 0.1239], ["N", 0.5, 0.8333, 0.1239], ["N", 0.5, 0.3333, 0.1239], ["N", 0.6667, 0.6667, 0.1239], ["N", 0.8333, 1.0, 0.1239], ["N", 0.6667, 0.1667, 0.1239], ["N", 0.8333, 0.5, 0.1239], ["N", 0.0, 0.8333, 0.1239], ["N", 1.0, 0.3333, 0.1239], ["Ga", 0.1667, 0.6667, 0.1654], ["Ga", 0.3333, 1.0, 0.1654], ["Ga", 0.1667, 0.1667, 0.1654], ["Ga", 0.3333, 0.5, 0.1654], ["Ga", 0.5, 0.8333, 0.1654], ["Ga", 0.5, 0.3333, 0.1654], ["Ga", 0.6667, 0.6667, 0.1654], ["Ga", 0.8333, 1.0, 0.1654], ["Ga", 0.6667, 0.1667, 0.1654], ["Ga", 0.8333, 0.5, 0.1654], ["Ga", 0.0, 0.8333, 0.1654], ["Ga", 1.0, 0.3333, 0.1654], ["N", 0.0, 0.5, 0.179], ["N", 0.1667, 0.8333, 0.179], ["N", 0.0, 0.0, 0.179], ["N", 0.1667, 0.3333, 0.179], ["N", 0.3333, 0.6667, 0.179], ["N", 0.3333, 0.1667, 0.179], ["N", 0.5, 0.5, 0.179], ["N", 0.6667, 0.8333, 0.179], ["N", 0.5, 0.0, 0.179], ["N", 0.6667, 0.3333, 0.179], ["N", 0.8333, 0.6667, 0.179], ["N", 0.8333, 0.1667, 0.179], ["Ga", 0.0, 0.5, 0.2205], ["Ga", 0.1667, 0.8333, 0.2205], ["Ga", 0.0, 0.0, 0.2205], ["Ga", 0.1667, 0.3333, 0.2205], ["Ga", 0.3333, 0.6667, 0.2205], ["Ga", 0.3333, 0.1667, 0.2205], ["Ga", 0.5, 0.5, 0.2205], ["Ga", 0.6667, 0.8333, 0.2205], ["Ga", 0.5, 0.0, 0.2205], ["Ga", 0.6667, 0.3333, 0.2205], ["Ga", 0.8333, 0.6667, 0.2205], ["Ga", 0.8333, 0.1667, 0.2205], ["N", 0.1667, 0.6667, 0.2341], ["N", 0.3333, 1.0, 0.2341], ["N", 0.1667, 0.1667, 0.2341], ["N", 0.3333, 0.5, 0.2341], ["N", 0.5, 0.8333, 0.2341], ["N", 0.5, 0.3333, 0.2341], ["N", 0.6667, 0.6667, 0.2341], ["N", 0.8333, 1.0, 0.2341], ["N", 0.6667, 0.1667, 0.2341], ["N", 0.8333, 0.5, 0.2341], ["N", 0.0, 0.8333, 0.2341], ["N", 1.0, 0.3333, 0.2341], ["H", 0.3333, 1.0, 0.2558], ["H", 0.1667, 0.1667, 0.2558], ["H", 0.3333, 0.5, 0.2558], ["H", 0.5, 0.8333, 0.2558], ["H", 0.6667, 0.6667, 0.2558], ["H", 0.6667, 0.1667, 0.2558], ["H", 0.8333, 0.5, 0.2558], ["H", 0.0, 0.8333, 0.2558], ["H", 1.0, 0.3333, 0.2558], ["Pr", 0.3045, 0.2239, 0.7349], ["In", 0.0034, 0.17, 0.9377], ["O", 0.1083, 0.1094, 0.7037], ["O", 0.9806, 0.245, 0.8586], ["O", 0.3805, 0.6772, 0.6924], ["O", 0.1782, 0.2074, 0.8315], ["Pr", 0.6528, 0.8465, 0.7887], ["O", 0.042, 0.9167, 0.8562], ["O", 0.7671, 0.3174, 0.8485], ["O", 0.34, 0.4611, 0.8755], ["O", 0.3924, 0.2616, 0.786], ["O", 0.1686, 0.1669, 0.901], ["Pr", 0.5504, 0.168, 0.8202], ["In", 0.3384, 0.2578, 0.8664], ["Pr", 0.9564, 0.5352, 0.9373], ["O", 0.4813, 0.7647, 0.8349], ["O", 0.497, 0.338, 0.8985], ["O", 0.0045, 0.0003, 0.9601], ["In", 0.2416, 0.3401, 0.7897], ["In", 0.8162, 0.3108, 0.6515], ["O", 0.7269, 0.3593, 0.9631], ["In", 0.7761, 0.2087, 0.7707], ["O", 0.7622, 0.4155, 0.7918], ["Pr", 0.6087, 0.8805, 0.8739], ["O", 0.4448, 0.2889, 0.685], ["O", 0.3391, 0.5265, 0.8082], ["In", 0.95, 0.6345, 0.6612], ["Pr", 0.9167, 0.1791, 0.7052], ["In", 0.4682, 0.1418, 0.6558], ["O", 0.7145, 0.7508, 0.7483], ["Pr", 0.0751, 0.5421, 0.7418], ["O", 0.0824, 0.6178, 0.6912], ["In", 0.2049, 0.5645, 0.6656], ["O", 0.6225, 0.629, 0.6906], ["O", 0.0903, 0.6247, 0.7905], ["O", 0.8115, 0.9515, 0.8446], ["O", 0.8549, 0.3222, 0.7339], ["O", 0.3386, 0.9109, 0.8045], ["O", 0.9333, 0.6814, 0.9027], ["Pr", 0.6221, 0.26, 0.716], ["O", 0.849, 0.9895, 0.9087], ["O", 0.6992, 0.0803, 0.8079], ["O", 0.0103, 0.3345, 0.9127], ["O", 0.7937, 0.6412, 0.6357], ["In", 0.9132, 0.6573, 0.789], ["O", 0.359, 0.0952, 0.8474], ["O", 0.4443, 0.7696, 0.7697], ["O", 0.3107, 0.6293, 0.9612], ["O", 0.1761, 0.3225, 0.9604], ["O", 0.2487, 0.762, 0.7344], ["In", 0.3778, 0.9244, 0.76], ["In", 0.4861, 0.5697, 0.8411], ["O", 0.5366, 0.5247, 0.9584], ["In", 0.2958, 0.6948, 0.8088], ["O", 0.1187, 0.8118, 0.6407], ["O", 0.524, 0.3948, 0.8369], ["In", 0.1464, 0.4472, 0.8774], ["Pr", 0.7574, 0.7324, 0.9314], ["Pr", 0.5614, 0.2215, 0.9318], ["O", 0.9066, 0.6288, 0.835], ["O", 0.1094, 0.1392, 0.7734], ["Pr", 0.7115, 0.4817, 0.8727], ["Pr", 0.4704, 0.6229, 0.7287], ["O", 0.8448, 0.1614, 0.6336], ["In", 0.839, 0.7782, 0.8392], ["O", 0.6951, 0.8386, 0.9638], ["Pr", 0.5482, 0.8825, 0.6681], ["O", 0.5574, 0.126, 0.7602], ["In", 0.7608, 0.6149, 0.7193], ["In", 0.9439, 0.4515, 0.8218], ["O", 0.3543, 0.1619, 0.9601], ["In", 0.8285, 0.2474, 0.8857], ["Pr", 0.1812, 0.9935, 0.9336], ["O", 0.6638, 0.8286, 0.6343], ["O", 0.8625, 0.6627, 0.9618], ["Pr", 0.2169, 0.2397, 0.6589], ["O", 0.7663, 0.4713, 0.6851], ["O", 0.3129, 0.1355, 0.6318], ["O", 0.8313, 0.0503, 0.7595], ["O", 0.647, 0.0823, 0.9017], ["O", 0.4979, 0.9828, 0.9589], ["O", 0.8307, 0.1556, 0.9602], ["In", 0.9975, 0.0659, 0.8739], ["O", 0.4355, 0.4472, 0.634], ["O", 0.1767, 0.619, 0.9054], ["Pr", 0.1967, 0.0225, 0.8074], ["O", 0.1697, 0.8003, 0.96], ["O", 0.3371, 0.688, 0.635], ["O", 0.5786, 0.4432, 0.7424], ["O", 0.7803, 0.3846, 0.9073], ["O", 0.9875, 0.4924, 0.6355], ["O", 0.4318, 0.0266, 0.6934], ["Pr", 0.9492, 0.9305, 0.7428], ["Pr", 0.9446, 0.1261, 0.8108], ["O", 0.505, 0.0041, 0.6333], ["O", 0.302, 0.9163, 0.9051], ["O", 0.2673, 0.4155, 0.7462], ["O", 0.1005, 0.3562, 0.6768], ["O", 0.0319, 0.0548, 0.6337], ["O", 0.7191, 0.1774, 0.6844], ["O", 0.9287, 0.6536, 0.746], ["O", 0.2262, 0.9927, 0.7486], ["O", 0.662, 0.6452, 0.8083], ["O", 0.9422, 0.8616, 0.796], ["In", 0.3331, 0.7884, 0.934], ["O", 0.9429, 0.784, 0.696], ["Pr", 0.1944, 0.8665, 0.6995], ["Pr", 0.1314, 0.7656, 0.8725], ["In", 0.5869, 0.4469, 0.788], ["O", 0.1339, 0.5712, 0.8451], ["O", 0.7761, 0.9543, 0.6947], ["Pr", 0.356, 0.4804, 0.9313], ["Pr", 0.8618, 0.8755, 0.6599], ["In", 0.6687, 0.9785, 0.9393], ["O", 0.9824, 0.3334, 0.792], ["In", 0.6013, 0.483, 0.6601], ["O", 0.643, 0.3232, 0.6346], ["O", 0.6688, 0.6822, 0.8709], ["O", 0.5161, 0.7778, 0.9167]]}, "structure_after_r2scan": {"lattice_angstrom": [[9.567, 5.524, 0.0], [-9.567, 5.524, 0.0], [0.0, 0.0, 47.107]], "sites_fractional": [["Ga", 0.9974, 0.5049, 0.5953], ["Ga", 0.1581, 0.8317, 0.6024], ["Ga", 0.0027, 0.0082, 0.5966], ["Ga", 0.1622, 0.3349, 0.5868], ["Ga", 0.3301, 0.6715, 0.597], ["Ga", 0.3308, 0.1626, 0.5949], ["Ga", 0.4874, 0.4937, 0.5968], ["Ga", 0.6606, 0.8302, 0.5956], ["Ga", 0.4954, 0.9984, 0.5953], ["Ga", 0.6602, 0.3322, 0.5952], ["Ga", 0.8228, 0.6654, 0.5969], ["Ga", 0.8259, 0.1565, 0.5949], ["N", 0.1624, 0.6705, 0.5833], ["N", 0.3234, 0.992, 0.5828], ["N", 0.1676, 0.1698, 0.5807], ["N", 0.3285, 0.5039, 0.5815], ["N", 0.4968, 0.8333, 0.5816], ["N", 0.4951, 0.3318, 0.5817], ["N", 0.6558, 0.6597, 0.5824], ["N", 0.8316, 0.9949, 0.5813], ["N", 0.6631, 0.1669, 0.5816], ["N", 0.8286, 0.501, 0.5826], ["N", 0.9949, 0.8339, 0.5846], ["N", 0.9934, 0.3337, 0.582], ["Ga", 0.1668, 0.6689, 0.5417], ["Ga", 0.3311, 0.9971, 0.5414], ["Ga", 0.1669, 0.1648, 0.5393], ["Ga", 0.3356, 0.5033, 0.5398], ["Ga", 0.5, 0.8337, 0.5407], ["Ga", 0.4996, 0.3334, 0.5406], ["Ga", 0.6657, 0.6659, 0.5411], ["Ga", 0.8332, 0.9986, 0.5405], ["Ga", 0.6655, 0.1665, 0.5406], ["Ga", 0.8323, 0.5005, 0.5409], ["Ga", 0.0003, 0.8331, 0.5423], ["Ga", 0.9968, 0.3336, 0.5397], ["N", 0.0, 0.5, 0.5269], ["N", 0.1667, 0.8333, 0.5269], ["N", 0.0, 0.0, 0.5269], ["N", 0.1667, 0.3333, 0.5269], ["N", 0.3333, 0.6667, 0.5269], ["N", 0.3333, 0.1667, 0.5269], ["N", 0.5, 0.5, 0.5269], ["N", 0.6667, 0.8333, 0.5269], ["N", 0.5, 0.0, 0.5269], ["N", 0.6667, 0.3333, 0.5269], ["N", 0.8333, 0.6667, 0.5269], ["N", 0.8333, 0.1667, 0.5269], ["Ga", 0.0, 0.5, 0.4853], ["Ga", 0.1667, 0.8333, 0.4853], ["Ga", 0.0, 0.0, 0.4853], ["Ga", 0.1667, 0.3333, 0.4853], ["Ga", 0.3333, 0.6667, 0.4853], ["Ga", 0.3333, 0.1667, 0.4853], ["Ga", 0.5, 0.5, 0.4853], ["Ga", 0.6667, 0.8333, 0.4853], ["Ga", 0.5, 0.0, 0.4853], ["Ga", 0.6667, 0.3333, 0.4853], ["Ga", 0.8333, 0.6667, 0.4853], ["Ga", 0.8333, 0.1667, 0.4853], ["N", 0.1667, 0.6667, 0.4718], ["N", 0.3333, 1.0, 0.4718], ["N", 0.1667, 0.1667, 0.4718], ["N", 0.3333, 0.5, 0.4718], ["N", 0.5, 0.8333, 0.4718], ["N", 0.5, 0.3333, 0.4718], ["N", 0.6667, 0.6667, 0.4718], ["N", 0.8333, 1.0, 0.4718], ["N", 0.6667, 0.1667, 0.4718], ["N", 0.8333, 0.5, 0.4718], ["N", 0.0, 0.8333, 0.4718], ["N", 1.0, 0.3333, 0.4718], ["Ga", 0.1667, 0.6667, 0.4302], ["Ga", 0.3333, 1.0, 0.4302], ["Ga", 0.1667, 0.1667, 0.4302], ["Ga", 0.3333, 0.5, 0.4302], ["Ga", 0.5, 0.8333, 0.4302], ["Ga", 0.5, 0.3333, 0.4302], ["Ga", 0.6667, 0.6667, 0.4302], ["Ga", 0.8333, 1.0, 0.4302], ["Ga", 0.6667, 0.1667, 0.4302], ["Ga", 0.8333, 0.5, 0.4302], ["Ga", 0.0, 0.8333, 0.4302], ["Ga", 1.0, 0.3333, 0.4302], ["N", 0.0, 0.5, 0.4166], ["N", 0.1667, 0.8333, 0.4166], ["N", 0.0, 0.0, 0.4166], ["N", 0.1667, 0.3333, 0.4166], ["N", 0.3333, 0.6667, 0.4166], ["N", 0.3333, 0.1667, 0.4166], ["N", 0.5, 0.5, 0.4166], ["N", 0.6667, 0.8333, 0.4166], ["N", 0.5, 0.0, 0.4166], ["N", 0.6667, 0.3333, 0.4166], ["N", 0.8333, 0.6667, 0.4166], ["N", 0.8333, 0.1667, 0.4166], ["Ga", 0.0, 0.5, 0.3751], ["Ga", 0.1667, 0.8333, 0.3751], ["Ga", 0.0, 0.0, 0.3751], ["Ga", 0.1667, 0.3333, 0.3751], ["Ga", 0.3333, 0.6667, 0.3751], ["Ga", 0.3333, 0.1667, 0.3751], ["Ga", 0.5, 0.5, 0.3751], ["Ga", 0.6667, 0.8333, 0.3751], ["Ga", 0.5, 0.0, 0.3751], ["Ga", 0.6667, 0.3333, 0.3751], ["Ga", 0.8333, 0.6667, 0.3751], ["Ga", 0.8333, 0.1667, 0.3751], ["N", 0.1667, 0.6667, 0.3615], ["N", 0.3333, 1.0, 0.3615], ["N", 0.1667, 0.1667, 0.3615], ["N", 0.3333, 0.5, 0.3615], ["N", 0.5, 0.8333, 0.3615], ["N", 0.5, 0.3333, 0.3615], ["N", 0.6667, 0.6667, 0.3615], ["N", 0.8333, 1.0, 0.3615], ["N", 0.6667, 0.1667, 0.3615], ["N", 0.8333, 0.5, 0.3615], ["N", 0.0, 0.8333, 0.3615], ["N", 1.0, 0.3333, 0.3615], ["H", 0.3333, 1.0, 0.3398], ["H", 0.1667, 0.1667, 0.3398], ["H", 0.3333, 0.5, 0.3398], ["H", 0.5, 0.8333, 0.3398], ["H", 0.6667, 0.6667, 0.3398], ["H", 0.6667, 0.1667, 0.3398], ["H", 0.8333, 0.5, 0.3398], ["H", 0.0, 0.8333, 0.3398], ["H", 1.0, 0.3333, 0.3398], ["Ga", 0.0042, 0.4998, 0.0094], ["Ga", 0.169, 0.8319, 0.9984], ["Ga", 0.0009, 0.0, 0.9985], ["Ga", 0.1753, 0.3338, 0.9989], ["Ga", 0.3378, 0.6636, 0.9984], ["Ga", 0.3423, 0.1715, 0.9994], ["Ga", 0.5131, 0.506, 0.9975], ["Ga", 0.6713, 0.8354, 0.0016], ["Ga", 0.5004, 0.9997, 0.9988], ["Ga", 0.6779, 0.3383, 0.9999], ["Ga", 0.8396, 0.6705, 0.9999], ["Ga", 0.8336, 0.1652, 0.9996], ["N", 0.1728, 0.668, 0.0138], ["N", 0.3351, 0.9997, 0.0129], ["N", 0.1709, 0.1659, 0.0128], ["N", 0.341, 0.4997, 0.0127], ["N", 0.5005, 0.833, 0.0131], ["N", 0.5092, 0.338, 0.0129], ["N", 0.6736, 0.6693, 0.014], ["N", 0.8393, 0.0036, 0.0143], ["N", 0.6682, 0.1656, 0.0134], ["N", 0.8397, 0.5053, 0.0154], ["N", 0.0063, 0.8371, 0.0132], ["N", 0.0047, 0.3315, 0.0132], ["Ga", 0.1704, 0.6701, 0.0558], ["Ga", 0.3338, 0.0004, 0.0544], ["Ga", 0.1671, 0.1657, 0.0543], ["Ga", 0.3351, 0.5001, 0.0542], ["Ga", 0.5, 0.8337, 0.0546], ["Ga", 0.5008, 0.3344, 0.0543], ["Ga", 0.6669, 0.6664, 0.055], ["Ga", 0.8346, 0.0003, 0.0551], ["Ga", 0.6661, 0.1659, 0.0546], ["Ga", 0.8316, 0.5008, 0.0565], ["Ga", 0.001, 0.8344, 0.0545], ["Ga", 0.0006, 0.33, 0.0557], ["N", 0.0, 0.5, 0.0687], ["N", 0.1667, 0.8333, 0.0687], ["N", 0.0, 0.0, 0.0687], ["N", 0.1667, 0.3333, 0.0687], ["N", 0.3333, 0.6667, 0.0687], ["N", 0.3333, 0.1667, 0.0687], ["N", 0.5, 0.5, 0.0687], ["N", 0.6667, 0.8333, 0.0687], ["N", 0.5, 0.0, 0.0687], ["N", 0.6667, 0.3333, 0.0687], ["N", 0.8333, 0.6667, 0.0687], ["N", 0.8333, 0.1667, 0.0687], ["Ga", 0.0, 0.5, 0.1103], ["Ga", 0.1667, 0.8333, 0.1103], ["Ga", 0.0, 0.0, 0.1103], ["Ga", 0.1667, 0.3333, 0.1103], ["Ga", 0.3333, 0.6667, 0.1103], ["Ga", 0.3333, 0.1667, 0.1103], ["Ga", 0.5, 0.5, 0.1103], ["Ga", 0.6667, 0.8333, 0.1103], ["Ga", 0.5, 0.0, 0.1103], ["Ga", 0.6667, 0.3333, 0.1103], ["Ga", 0.8333, 0.6667, 0.1103], ["Ga", 0.8333, 0.1667, 0.1103], ["N", 0.1667, 0.6667, 0.1239], ["N", 0.3333, 1.0, 0.1239], ["N", 0.1667, 0.1667, 0.1239], ["N", 0.3333, 0.5, 0.1239], ["N", 0.5, 0.8333, 0.1239], ["N", 0.5, 0.3333, 0.1239], ["N", 0.6667, 0.6667, 0.1239], ["N", 0.8333, 1.0, 0.1239], ["N", 0.6667, 0.1667, 0.1239], ["N", 0.8333, 0.5, 0.1239], ["N", 0.0, 0.8333, 0.1239], ["N", 1.0, 0.3333, 0.1239], ["Ga", 0.1667, 0.6667, 0.1654], ["Ga", 0.3333, 1.0, 0.1654], ["Ga", 0.1667, 0.1667, 0.1654], ["Ga", 0.3333, 0.5, 0.1654], ["Ga", 0.5, 0.8333, 0.1654], ["Ga", 0.5, 0.3333, 0.1654], ["Ga", 0.6667, 0.6667, 0.1654], ["Ga", 0.8333, 1.0, 0.1654], ["Ga", 0.6667, 0.1667, 0.1654], ["Ga", 0.8333, 0.5, 0.1654], ["Ga", 0.0, 0.8333, 0.1654], ["Ga", 1.0, 0.3333, 0.1654], ["N", 0.0, 0.5, 0.179], ["N", 0.1667, 0.8333, 0.179], ["N", 0.0, 0.0, 0.179], ["N", 0.1667, 0.3333, 0.179], ["N", 0.3333, 0.6667, 0.179], ["N", 0.3333, 0.1667, 0.179], ["N", 0.5, 0.5, 0.179], ["N", 0.6667, 0.8333, 0.179], ["N", 0.5, 0.0, 0.179], ["N", 0.6667, 0.3333, 0.179], ["N", 0.8333, 0.6667, 0.179], ["N", 0.8333, 0.1667, 0.179], ["Ga", 0.0, 0.5, 0.2205], ["Ga", 0.1667, 0.8333, 0.2205], ["Ga", 0.0, 0.0, 0.2205], ["Ga", 0.1667, 0.3333, 0.2205], ["Ga", 0.3333, 0.6667, 0.2205], ["Ga", 0.3333, 0.1667, 0.2205], ["Ga", 0.5, 0.5, 0.2205], ["Ga", 0.6667, 0.8333, 0.2205], ["Ga", 0.5, 0.0, 0.2205], ["Ga", 0.6667, 0.3333, 0.2205], ["Ga", 0.8333, 0.6667, 0.2205], ["Ga", 0.8333, 0.1667, 0.2205], ["N", 0.1667, 0.6667, 0.2341], ["N", 0.3333, 1.0, 0.2341], ["N", 0.1667, 0.1667, 0.2341], ["N", 0.3333, 0.5, 0.2341], ["N", 0.5, 0.8333, 0.2341], ["N", 0.5, 0.3333, 0.2341], ["N", 0.6667, 0.6667, 0.2341], ["N", 0.8333, 1.0, 0.2341], ["N", 0.6667, 0.1667, 0.2341], ["N", 0.8333, 0.5, 0.2341], ["N", 0.0, 0.8333, 0.2341], ["N", 1.0, 0.3333, 0.2341], ["H", 0.3333, 1.0, 0.2558], ["H", 0.1667, 0.1667, 0.2558], ["H", 0.3333, 0.5, 0.2558], ["H", 0.5, 0.8333, 0.2558], ["H", 0.6667, 0.6667, 0.2558], ["H", 0.6667, 0.1667, 0.2558], ["H", 0.8333, 0.5, 0.2558], ["H", 0.0, 0.8333, 0.2558], ["H", 1.0, 0.3333, 0.2558], ["Pr", 0.3116, 0.2495, 0.7355], ["In", 0.0051, 0.1836, 0.9363], ["O", 0.107, 0.1372, 0.7057], ["O", 0.9835, 0.2791, 0.8575], ["O", 0.3645, 0.6935, 0.6929], ["O", 0.1741, 0.2258, 0.8339], ["Pr", 0.6607, 0.8757, 0.7883], ["O", 0.0509, 0.9424, 0.8558], ["O", 0.764, 0.3442, 0.8484], ["O", 0.341, 0.4854, 0.8769], ["O", 0.3999, 0.2854, 0.7876], ["O", 0.1709, 0.1879, 0.9022], ["Pr", 0.555, 0.2029, 0.8182], ["In", 0.3457, 0.2853, 0.8671], ["Pr", 0.9559, 0.5562, 0.9365], ["O", 0.4857, 0.7937, 0.8355], ["O", 0.4968, 0.3671, 0.9007], ["O", 0.9953, 0.9976, 0.9585], ["In", 0.2536, 0.3667, 0.7909], ["In", 0.8334, 0.3122, 0.6497], ["O", 0.7327, 0.3644, 0.9632], ["In", 0.7747, 0.232, 0.7703], ["O", 0.7583, 0.4422, 0.7923], ["Pr", 0.6223, 0.9128, 0.8735], ["O", 0.4384, 0.3058, 0.6871], ["O", 0.3347, 0.5494, 0.8105], ["In", 0.9418, 0.6421, 0.6624], ["Pr", 0.912, 0.1943, 0.707], ["In", 0.4813, 0.1572, 0.6559], ["O", 0.7131, 0.7764, 0.7486], ["Pr", 0.0605, 0.5651, 0.7445], ["O", 0.0706, 0.623, 0.6927], ["In", 0.1924, 0.5721, 0.6658], ["O", 0.6146, 0.6597, 0.6908], ["O", 0.0904, 0.655, 0.7922], ["O", 0.8219, 0.9843, 0.8433], ["O", 0.8538, 0.3451, 0.7336], ["O", 0.343, 0.9418, 0.8042], ["O", 0.93, 0.7032, 0.9024], ["Pr", 0.6239, 0.2843, 0.7152], ["O", 0.8564, 0.0121, 0.9069], ["O", 0.7021, 0.1066, 0.8071], ["O", 0.0086, 0.3531, 0.913], ["O", 0.794, 0.6565, 0.6365], ["In", 0.9091, 0.6814, 0.7907], ["O", 0.3676, 0.1265, 0.8477], ["O", 0.4476, 0.7944, 0.7703], ["O", 0.3171, 0.641, 0.96], ["O", 0.1793, 0.3264, 0.9599], ["O", 0.2485, 0.7791, 0.7358], ["In", 0.3778, 0.9495, 0.7597], ["In", 0.4885, 0.6003, 0.8425], ["O", 0.539, 0.5276, 0.9588], ["In", 0.3005, 0.7245, 0.8093], ["O", 0.1235, 0.8105, 0.6418], ["O", 0.5247, 0.4265, 0.8382], ["In", 0.1481, 0.4739, 0.8784], ["Pr", 0.7776, 0.7688, 0.9305], ["Pr", 0.5658, 0.241, 0.9311], ["O", 0.9032, 0.6511, 0.8366], ["O", 0.1193, 0.1659, 0.7754], ["Pr", 0.7117, 0.5078, 0.8729], ["Pr", 0.4627, 0.6497, 0.7304], ["O", 0.8299, 0.145, 0.6328], ["In", 0.8444, 0.8078, 0.8402], ["O", 0.6853, 0.8466, 0.9634], ["Pr", 0.541, 0.8775, 0.6669], ["O", 0.5563, 0.1536, 0.7596], ["In", 0.7547, 0.645, 0.72], ["In", 0.9467, 0.4775, 0.8229], ["O", 0.3631, 0.1773, 0.9604], ["In", 0.8298, 0.2729, 0.8852], ["Pr", 0.1903, 0.0172, 0.9341], ["O", 0.6588, 0.825, 0.634], ["O", 0.8592, 0.6726, 0.9616], ["Pr", 0.2168, 0.2476, 0.6604], ["O", 0.7559, 0.5014, 0.688], ["O", 0.3195, 0.1469, 0.6333], ["O", 0.8425, 0.0797, 0.7595], ["O", 0.6505, 0.1057, 0.9019], ["O", 0.4976, 0.9988, 0.9588], ["O", 0.8349, 0.1608, 0.9605], ["In", 0.0116, 0.101, 0.8717], ["O", 0.4336, 0.4514, 0.6343], ["O", 0.1677, 0.6387, 0.9063], ["Pr", 0.1978, 0.0454, 0.8092], ["O", 0.1686, 0.8132, 0.9594], ["O", 0.3362, 0.6825, 0.6352], ["O", 0.5706, 0.4683, 0.7424], ["O", 0.7787, 0.4067, 0.9068], ["O", 0.9887, 0.5048, 0.6355], ["O", 0.435, 0.0476, 0.6944], ["Pr", 0.9668, 0.9529, 0.7439], ["Pr", 0.9507, 0.1601, 0.8093], ["O", 0.4963, 0.0036, 0.6338], ["O", 0.3009, 0.935, 0.9051], ["O", 0.275, 0.4402, 0.7475], ["O", 0.0813, 0.3568, 0.6729], ["O", 0.0372, 0.0615, 0.6342], ["O", 0.7237, 0.2058, 0.684], ["O", 0.9245, 0.6828, 0.7475], ["O", 0.2198, 0.0097, 0.7471], ["O", 0.6652, 0.6761, 0.8091], ["O", 0.9483, 0.8897, 0.7965], ["In", 0.3332, 0.8016, 0.9334], ["O", 0.9488, 0.8107, 0.6967], ["Pr", 0.1985, 0.8761, 0.6987], ["Pr", 0.1276, 0.7855, 0.8731], ["In", 0.5891, 0.4807, 0.7874], ["O", 0.1373, 0.6016, 0.8462], ["O", 0.7671, 0.9738, 0.6931], ["Pr", 0.3634, 0.485, 0.931], ["Pr", 0.8579, 0.8926, 0.6605], ["In", 0.6662, 0.993, 0.9393], ["O", 0.9808, 0.366, 0.7909], ["In", 0.5957, 0.506, 0.6621], ["O", 0.6557, 0.3327, 0.6353], ["O", 0.6776, 0.7139, 0.8722], ["O", 0.5197, 0.8031, 0.9152]]}, "definitions": "The barrier for holes is the channel's valence edge less the insulator's, and that for electrons is the insulator's conduction edge less the channel's. By our own rule, the glass's valence edge passes over one filled level for every 20 anions, which in oxides usually puts it 0.2 to 0.7 eV under the highest, and with nitrogen can put it further. Its conduction edge passes over up to as many empty levels that are spread over fewer than ten atoms.", "run_times": ["r²SCAN and HSE06 on the channel's crystal in our DFT code (4 atoms): 11 s on 16 vCPUs (Intel Xeon).", "melt, quench and vibrations of the glass with PET-MAD, 6 runs (105 atoms): 906 to 2,257 s each on 4 vCPUs (AMD EPYC, Intel Xeon).", "r²SCAN relaxation of the glass in our DFT code, 6 runs (105 atoms): 140 to 1,167 s each on 16 vCPUs (AMD EPYC, Intel Xeon).", "levels of the glass in our DFT code, once with HSE06 and twice with dielectric-dependent PBE0, 6 runs (105 atoms): 323 to 586 s each on 16 vCPUs (AMD EPYC, Intel Xeon).", "melt and quench of the insulator on the channel with PET-MAD, 10 runs (287 atoms): 722 to 1,549 s each on 16 vCPUs (AMD EPYC, Intel Xeon).", "r²SCAN relaxation of the stack in our DFT code, 10 runs (377 atoms): 422 to 838 s each on 16 vCPUs (AMD EPYC, Intel Xeon)."]}